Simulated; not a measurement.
{"formula": "KF", "space_group": "Fm-3m", "property": "sound speeds, the Debye temperature, and rough estimates of the thermal conductivity", "method": {"name": "Christoffel's equation for sound, starting from the crystal as relaxed in revPBE+D3", "program": "dft", "run_in": "revPBE+D3", "by_quantity": ["Debye temperature, longitudinal speed of sound, transverse speed of sound: revPBE+D3, from the elastic constants"], "in_general": "The elastic constants, from strained cells in the ground state's own method, give the speeds and the Debye temperature. Cahill's model gives the conductivity of a glass, and Slack's formula a rough one for the crystal, with no scattering calculated and the anharmonicity guessed from Poisson's ratio. In our test on 51 measured crystals, with r²SCAN's elastic constants, Slack's was typically off by a factor of 2.6, either way. The ground state's own program gives the stresses. Our own scripts fit the elastic constants to them, and apply the published formulas."}, "structure": {"cell": {"a": 5.41}, "sites": [["K", "4a", 0, 0, 0], ["F", "4b", 0.5, 0.5, 0.5]], "relaxed_in": "revPBE+D3", "starting_structure": "a measured one from the Crystallography Open Database"}, "values": {"longitudinal_sound_speed_of_a_polycrystal_in_km/s": 4.53, "shear_sound_speed_of_a_polycrystal_in_km/s": 2.6, "Debye_mean_of_the_sound_speeds_in_km/s": 2.85, "highest_sound_speed_in_any_direction_in_km/s": 5.05, "lowest_sound_speed_in_any_direction_in_km/s": 2.23, "acoustic_impedance_of_a_polycrystal_in_MRayl": 11.0, "Debye_temperature_from_the_elastic_constants_in_K": 313, "least_lattice_thermal_conductivity_at_300_K_by_Cahill's_model_in_W/(m_K)": 0.69, "lattice_thermal_conductivity_at_300_K_by_Slack's_formula_in_W/(m_K)": 6.9}, "notes_on_the_results": {"notes": ["Sound, from the elastic constants by the DFT code's revPBE+D3: in a polycrystal 4.53 km/s lengthwise and 2.60 in shear, from a bulk modulus of 28.2 GPa, a shear modulus of 16.4 GPa and a density of 2.44 g/cm³. Its acoustic impedance is 11.0 MRayl.", "The three waves' speeds in km/s are 5.05, 2.23 and 2.23 along a. Over all directions they range from 2.23 to 5.05.", "Debye temperature: 313 K, from a mean speed of 2.85 km/s, which is over the single crystal's directions and weights the slowest waves most.", "Cahill's model gives 0.69 W/(m K) at 300 K for the conductivity that its lattice would have as a glass, which is roughly the least that it could have.", "Slack's formula gives 6.9 W/(m K) at 300 K, for 2 atoms in the primitive cell and a Grüneisen parameter of 1.53, which is only guessed from Poisson's ratio, 0.26. No scattering of phonons was calculated."]}, "run_times": {"this_calculation": ["revPBE+D3 relaxation in a fixed cell for the elastic constants, 2 runs (2 atoms, 432 k-points, 1 step): 1 s each on 4 vCPUs (Intel Xeon)."]}}